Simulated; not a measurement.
{"formula": "Na2CuV2O4F6·2H2O", "space_group": "P2_1/c", "property": "magnetic ground state among collinear orders", "method": {"name": "r²SCAN", "program": "dft", "known_error": "On insulators without a U in our tests, it told rightly whether a magnet has a net moment or is an antiferromagnet in 124 of 135, missed measured ordered moments by 0.4 μB on average, and gave an order to 9 of 22 that really have none. Its competing phases and elements may have used any of our builds. Put on one zero, their energies agreed within 0.13 meV per atom in nine of ten, but about one magnetic run in fifty ended in another state."}, "notes": ["The moments are spins alone, and a site's is that within a sphere whose radius is about 0.4 of its atom's shortest bond.", "A label such as O3 counts that element's sites, in the structure's order."], "caution": "Some of these results are doubtful; see the notes after them.", "structure": {"cell": {"a": 8.105, "b": 5.248, "c": 10.224, "beta": 88.71}, "sites": [["Na", "4e", 0.4498, 0.0427, 0.836], ["Cu", "2a", 0, 0, 0], ["V", "4e", 0.2881, 0.5478, 0.995], ["O", "4e", 0.0413, 0.5845, 0.6909], ["O", "4e", 0.1379, 0.1355, 0.5362], ["O", "4e", 0.2021, 0.6729, 0.4516], ["H", "4e", -0.0143, 0.567, 0.2575], ["H", "4e", 0.1594, 0.6116, 0.7026], ["F", "4e", 0.3285, 0.0739, 0.3259], ["F", "4e", 0.3351, 0.6617, 0.1654], ["F", "4e", 0.4676, 0.2181, 0.5385]], "relaxed_in": "r²SCAN", "starting_structure": "a calculated one from the Materials Project"}, "values": {"magnetic_order": "ferromagnetic", "kind_of_order_is_decided_in_this_method": false, "net_moment_μB_per_formula_unit": 1.0, "magnetisation_T": 0.054, "site_moments_μB": {"Cu": 0.71, "O3": 0.06}, "list_of_orders": [{"order": "parallel spins", "energy_meV_per_magnetic_atom": 0}, {"order": "spins opposed in none of the Cu–Cu pairs at 5.25 Å, none at 5.75 Å and all at 8.11 Å", "energy_meV_per_magnetic_atom": 0.0}, {"order": "spins opposed in none of the Cu–Cu pairs at 5.25 Å, half at 5.75 Å and none at 8.11 Å", "energy_meV_per_magnetic_atom": 0.1}, {"order": "spins opposed in none of the Cu–Cu pairs at 5.25 Å, half at 5.75 Å and all at 8.11 Å", "energy_meV_per_magnetic_atom": 0.1}, {"order": "spins opposed in all of the Cu–Cu pairs at 5.25 Å, half at 5.75 Å and all at 8.11 Å", "energy_meV_per_magnetic_atom": 0.6}]}, "ground_state": {"method": "r²SCAN", "program": "dft", "energy_above_hull_meV_per_atom": 0}, "notes_on_the_results": {"notes": ["By their coarse meshes of k-points, the list's energies can be several meV off.", "The lowest orders that were compared lie within 1 meV per magnetic atom of each other, so in this method the crystal would order only below about 10 K, if at all, unless other pairs of spins couple more strongly.", "The magnetic order is undecided, since the lowest states are too close to rank with confidence. One of them has opposed spins and no net moment, and the values are for another.", "This is the lowest state found from nine collinear starts. The list's distances and energies, per Cu, are from rougher runs with fewer k-points, on the structure relaxed from parallel spins. In the rougher runs, an opposed order at +0.6 meV per Cu has a gap in r²SCAN that is 0.07 eV wider than parallel spins'. The list leaves out further states, from +0.1 up.", "Without a U, the gap in r²SCAN of a compound with moments on an open d shell can be several times too narrow."]}}